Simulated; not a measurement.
{"formula": "Y6Cu2S", "space_group": "P2_1/c", "property": "magnetic ground state among collinear orders", "method": {"name": "r²SCAN", "program": "dft", "known_error": "On metals with no moment on V to Ni or in an f shell in our tests, it told rightly whether a magnet has a net moment or is an antiferromagnet in 4 of 7, gave moments to 7 of 18 that have no magnetic order, and made weak magnets' moments several times too large. Its competing phases and elements may have used any of our builds. Put on one zero, their energies agreed within 0.13 meV per atom in nine of ten, but about one magnetic run in fifty ended in another state."}, "notes": ["The moments are spins alone, and a site's is that within a sphere whose radius is about 0.4 of its atom's shortest bond.", "A label such as Y1 counts that element's sites, in the structure's order.", "The polarisation is averaged over about 0.1 eV."], "caution": "Some of these results are doubtful; see the notes after them.", "structure": {"cell": {"a": 6.501, "b": 7.203, "c": 11.751, "beta": 121.24}, "sites": [["Y", "4e", 0.1029, 0.04, 0.2544], ["Y", "4e", 0.2425, 0.6719, 0.0693], ["Y", "4e", 0.4022, 0.1933, 0.0697], ["Cu", "4e", 0.3219, 0.109, 0.7621], ["S", "2a", 0, 0, 0]], "relaxed_in": "r²SCAN", "starting_structure": "a calculated one from the Alexandria database"}, "values": {"magnetic_order": "ferromagnetic", "kind_of_order_is_decided_in_this_method": false, "net_moment_μB_per_formula_unit": 1.4, "magnetisation_T": 0.07, "site_moments_μB": {"Y1": 0.07, "Y2": 0.07, "Y3": 0.06}, "spin_polarisation_at_fermi_level_percent": 0, "list_of_orders": [{"order": "parallel spins", "energy_meV_per_magnetic_atom": 0}, {"order": "no moments", "energy_meV_per_magnetic_atom": 13.7}]}, "ground_state": {"method": "r²SCAN", "program": "dft", "energy_above_hull_meV_per_atom": 31}, "notes_on_the_results": {"notes": ["By their coarse meshes of k-points, the list's energies can be several meV off.", "The magnetic order is undecided, since a rougher run with opposed spins, which are slight within the atomic spheres, ended near or below parallel spins and wasn't followed up. The values are for the lowest of the other states. The pairs that S bridges at over 140° are Y–S–Y at 5.38 Å (180°) and 5.44 Å (180°). DFT often gives a metal weak moments that the real one lacks, so this one's may not be real.", "No state is clearly lower than this one, of those found from nine collinear starts. The list's distances and energies, per Y, are from rougher runs with fewer k-points, on the structure relaxed from parallel spins. With the two compared states relaxed and with the full k-points, the best other state lies 11.5 meV per Y higher. Most of the moment lies outside the spheres of the atoms that count as magnetic, so these energies aren't couplings between those atoms' spins. One rougher run, whose opposed spins are slight within the atomic spheres, ended 1.2 meV per Y above parallel spins, and isn't counted among the other states. So parallel spins may lead by less or not at all."]}}